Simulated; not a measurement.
{"material": "amorphous SiO₂/largely crystalline HfO₂ with an oxide layer of 75% Po and 25% Lu", "family": "dipole layers between amorphous silica and largely crystalline hafnia", "design": {"dopant": "Lu", "codopant": "Po", "share": 75}, "added_cations_1e14_per_cm2": {"Lu": 1.81, "Po": 5.44}, "method": "Learned potentials made this structure. NEP89 quenched the two films, and PET-MAD relaxed them, and then, with every mass set to 25 u, melted the middle of the stack at 5000 K, held it at 3200 K for 4.5 ps, cooled it to 1400 K in 9 ps and then to 100 K, and relaxed it. r²SCAN at 500 eV (PAW, Γ point, dipole correction) then relaxed it for up to 12 steps, towards 0.12 eV/Å. Atoms tagged 0 stayed where the potentials put them, and those tagged 2 moved as one body. The undoped stacks' and crystalline oxides' values were calculated beforehand in the DFT code, with the same PAW files. A threshold shift is the vacuum step of a blank, which is the same stack with a layer of HfO₂, less this stack's.", "check_against_measurements": "This method missed its check: for six elements, differences between mean shifts were 0.32 V off, where 0.25 was allowed and predicting no change gives 0.44. That supports a large change's direction, and not its size. The other quantities are unchecked. No measured shift was compared for Lu. No measured shift was compared for Po.", "limits": "There is no silicon channel, gate metal or fixed charge, and the layer was put at the interface by hand. The potentials have no explicit long-range electrostatics. PET-MAD's energies favour large dipoles more than r²SCAN's do, so it probably exaggerates differences between layers. The slab's free faces can set its gap. The melt's height is fixed by an assumed volume for each oxide, which the added thickness mostly repeats.", "note": "This is one small glass. Its step scatters from glass to glass by 0.6 to 1.2 V, depending on the layer, so only the mean of many is a prediction. A state's shares are as the DFT code divides it among the atoms, and another division would give other shares.", "zero_of_the_shifts": "The blank only adds HfO₂ to HfO₂, which should shift nothing, yet its vacuum step lies 0.26 ± 0.05 V from that of the stack with no layer, for an unknown cause. So the zero of these shifts is unsure by about that much, and those from the blank were mostly more negative than the measured ones.", "threshold_shift_of_all_cells_V": {"mean": -0.796, "standard_error": 0.071, "cells": 125, "mean_from_the_stack_with_no_layer": -0.527}, "r2SCAN": {"vacuum_step_hafnia_less_silica_eV": -1.593, "slab_gap_eV": 0.561, "highest_filled_state_shares": {"Si": 0.06, "O": 0.94, "Hf": 0.0, "Lu": 0.0, "Po": 0.01}, "lowest_empty_state_shares": {"Si": 0.04, "O": 0.43, "Hf": 0.0, "Lu": 0.0, "Po": 0.52}, "threshold_shift_V": 0.433, "largest_force_left_eV_per_angstrom": 0.118, "dopants": {"Lu": {"effective_coordination_number": 5.05, "oxygen_bond_angstrom": 2.196, "share_of_its_oxygens_on_Si": 0.5, "share_of_its_oxygens_on_Hf": 0.75}, "Po": {"effective_coordination_number": 4.14, "oxygen_bond_angstrom": 2.109, "share_of_its_oxygens_on_Si": 0.38, "share_of_its_oxygens_on_Hf": 0.58}}, "Si_O_Si_bridges": 37, "oxygens_on_one_Si": 22, "O_O_bonds": 0}, "structure_from_the_learned_potentials": {"cell_angstrom": [10.5, 10.5, 30.0], "elements": "Si Si O O Si O Si O Si Si O O O O O O Si O O Si O O Si O O O O O Si O O O O Si O O Si Si O O Si O Si Si O O Si Si O O O O O O Si O O O O O O O Si O O Si O Si Si O O Si O O O O O O Hf O Hf O O O Hf O O O O O O O Hf O O Hf O O O Hf O Hf Hf Hf Hf O Hf O Hf Hf O Hf O O O O O Hf O O Hf Hf O O Hf Hf O O O O O O O O O Hf Hf O O O Hf O Hf Hf O O O O Lu Po Po O O Po Po Po O O O O O Po O O O O Lu", "tags": "01010000111000011101111001001111111001100001110001010110001110011110111022211112211121111122122211112122122121122121211221212111121112221121111211111111111111111111111", "positions_angstrom": [[4.026, 0.804, 6.259], [0.298, 1.982, 16.946], [7.85, 9.579, 5.413], [7.89, 4.033, 8.902], [6.425, 9.243, 6.17], [7.815, 1.216, 8.627], [9.622, 6.257, 6.088], [5.628, 2.714, 8.906], [4.292, 7.935, 11.515], [2.622, 2.605, 10.814], [6.281, 9.499, 13.462], [0.784, 2.546, 5.568], [5.471, 4.987, 5.619], [0.204, 5.222, 5.388], [9.85, 6.064, 7.707], [7.863, 6.619, 9.984], [7.232, 2.59, 9.312], [3.478, 1.527, 11.613], [6.724, 6.075, 7.68], [7.117, 5.485, 9.092], [0.128, 4.578, 9.991], [3.55, 3.815, 10.284], [0.492, 4.511, 11.578], [9.876, 7.841, 5.741], [8.093, 5.905, 5.578], [7.582, 3.252, 13.509], [2.8, 4.302, 5.507], [1.184, 4.244, 7.581], [7.698, 8.708, 13.634], [7.443, 8.4, 17.941], [1.355, 6.64, 9.042], [1.971, 1.847, 9.548], [7.525, 2.515, 10.948], [4.701, 4.054, 9.19], [5.712, 5.135, 9.851], [3.598, 0.368, 7.792], [8.024, 10.09, 8.536], [2.394, 7.96, 8.977], [5.819, 8.099, 10.89], [4.524, 2.376, 6.103], [1.084, 0.961, 5.871], [5.212, 10.276, 5.786], [9.383, 9.387, 5.983], [7.42, 7.981, 10.737], [1.134, 0.074, 13.951], [8.847, 9.886, 13.741], [1.238, 4.073, 5.969], [2.177, 0.593, 8.581], [4.113, 4.438, 7.76], [3.586, 0.837, 19.185], [6.049, 7.687, 5.772], [3.158, 7.944, 7.603], [2.629, 0.649, 5.39], [8.047, 9.352, 10.022], [8.49, 2.934, 12.235], [6.734, 9.429, 7.773], [9.28, 9.691, 7.588], [1.032, 0.646, 7.459], [9.499, 4.198, 12.163], [1.445, 3.184, 11.741], [1.914, 9.606, 9.344], [10.432, 10.447, 5.29], [4.257, 4.004, 6.202], [9.548, 1.69, 12.432], [5.505, 0.149, 16.3], [1.409, 9.316, 15.044], [4.113, 6.876, 12.716], [0.467, 5.274, 8.601], [5.617, 1.75, 16.612], [9.566, 3.075, 17.21], [2.188, 8.225, 14.13], [6.55, 6.152, 6.086], [5.477, 9.803, 23.899], [7.942, 8.384, 22.556], [2.927, 9.927, 24.012], [1.999, 7.929, 18.427], [9.687, 6.684, 18.842], [0.183, 1.152, 21.954], [2.803, 4.736, 19.579], [10.45, 9.954, 24.055], [9.778, 1.38, 23.702], [3.568, 4.527, 14.293], [0.22, 8.103, 21.966], [6.971, 2.414, 16.002], [9.546, 4.718, 23.569], [3.713, 4.808, 17.758], [7.319, 4.576, 18.189], [1.281, 6.214, 20.3], [10.12, 0.846, 16.002], [1.41, 3.366, 20.306], [3.038, 6.584, 23.939], [7.967, 4.532, 22.385], [5.135, 1.631, 20.062], [0.542, 3.043, 23.848], [8.411, 6.41, 24.03], [6.698, 9.988, 22.329], [5.758, 6.563, 18.14], [9.27, 2.512, 19.991], [5.417, 5.031, 21.91], [3.791, 7.041, 17.742], [5.506, 1.328, 22.093], [6.095, 8.368, 19.513], [4.182, 8.266, 23.45], [1.872, 3.039, 22.323], [7.834, 2.684, 18.569], [2.694, 8.293, 22.036], [1.583, 9.99, 22.405], [0.925, 1.264, 18.286], [4.234, 1.08, 23.703], [10.092, 0.659, 19.82], [0.165, 4.792, 21.976], [9.604, 8.059, 23.607], [0.351, 6.47, 23.911], [6.95, 6.608, 20.45], [2.772, 4.832, 22.095], [6.69, 3.088, 20.216], [5.759, 1.77, 24.71], [5.884, 5.013, 19.734], [9.272, 9.476, 20.388], [8.629, 2.99, 24.411], [6.908, 6.358, 22.512], [2.728, 4.158, 16.118], [8.017, 0.9, 22.981], [1.534, 2.621, 16.158], [4.301, 4.967, 23.604], [0.175, 8.133, 19.756], [5.139, 1.433, 13.654], [4.056, 6.266, 19.8], [2.751, 6.4, 16.043], [3.458, 3.044, 23.773], [1.404, 9.949, 20.251], [8.94, 5.893, 16.258], [5.076, 7.795, 16.03], [5.53, 6.796, 23.886], [2.712, 1.175, 22.181], [1.665, 6.494, 22.341], [7.05, 6.695, 16.561], [5.424, 8.347, 21.749], [5.99, 4.323, 24.39], [4.231, 3.466, 20.06], [2.506, 6.23, 13.801], [2.467, 9.833, 16.208], [2.41, 10.023, 18.408], [6.819, 2.837, 23.471], [4.413, 2.696, 16.067], [8.558, 0.726, 18.327], [0.056, 8.607, 15.547], [0.891, 5.119, 15.15], [8.42, 3.948, 15.52], [4.571, 9.43, 14.97], [10.233, 4.703, 19.779], [4.357, 8.859, 18.579], [3.986, 9.45, 12.161], [10.32, 10.365, 12.463], [0.401, 6.473, 16.692], [8.904, 9.823, 16.841], [8.071, 7.946, 12.235], [6.365, 10.268, 20.275], [6.571, 5.098, 15.405], [3.283, 7.638, 10.334], [1.229, 5.715, 12.335], [5.257, 0.54, 11.906], [1.152, 4.795, 18.074], [10.464, 9.416, 18.113], [7.634, 7.914, 14.992], [5.942, 1.796, 18.19], [5.504, 3.54, 14.364]]}, "structure_after_r2SCAN": {"cell_angstrom": [10.5, 10.5, 30.0], "elements": "Si Si O O Si O Si O Si Si O O O O O O Si O O Si O O Si O O O O O Si O O O O Si O O Si Si O O Si O Si Si O O Si Si O O O O O O Si O O O O O O O Si O O Si O Si Si O O Si O O O O O O Hf O Hf O O O Hf O O O O O O O Hf O O Hf O O O Hf O Hf Hf Hf Hf O Hf O Hf Hf O Hf O O O O O Hf O O Hf Hf O O Hf Hf O O O O O O O O O Hf Hf O O O Hf O Hf Hf O O O O Lu Po Po O O Po Po Po O O O O O Po O O O O Lu", "tags": "01010000111000011101111001001111111001100001110001010110001110011110111022211112211121111122122211112122122121122121211221212111121112221121111211111111111111111111111", "positions_angstrom": [[4.026, 0.804, 6.259], [0.345, 1.633, 16.76], [7.85, 9.579, 5.413], [7.906, 4.004, 8.873], [6.425, 9.243, 6.17], [7.815, 1.216, 8.627], [9.622, 6.257, 6.088], [5.628, 2.714, 8.906], [4.288, 7.818, 11.321], [2.639, 2.603, 10.774], [6.191, 9.151, 13.359], [0.784, 2.546, 5.568], [5.471, 4.987, 5.619], [0.204, 5.222, 5.388], [9.85, 6.064, 7.707], [7.934, 6.582, 9.922], [7.225, 2.579, 9.289], [3.488, 1.492, 11.563], [6.724, 6.075, 7.68], [7.149, 5.456, 9.063], [0.072, 4.514, 9.954], [3.593, 3.822, 10.311], [0.442, 4.42, 11.529], [9.876, 7.841, 5.741], [8.093, 5.905, 5.578], [7.669, 2.869, 13.468], [2.8, 4.302, 5.507], [1.184, 4.244, 7.581], [7.666, 8.523, 13.568], [7.47, 8.073, 17.752], [1.311, 6.618, 9.122], [2.013, 1.901, 9.48], [7.47, 2.448, 10.914], [4.714, 4.06, 9.186], [5.752, 5.121, 9.848], [3.598, 0.368, 7.792], [8.024, 10.09, 8.536], [2.308, 7.974, 8.828], [5.86, 8.033, 10.819], [4.524, 2.376, 6.103], [1.084, 0.961, 5.871], [5.212, 10.276, 5.786], [9.383, 9.387, 5.983], [7.455, 7.924, 10.671], [1.069, -0.254, 13.722], [8.713, 9.799, 13.654], [1.238, 4.073, 5.969], [2.177, 0.593, 8.581], [4.113, 4.438, 7.76], [3.576, 0.465, 18.995], [6.049, 7.687, 5.772], [2.779, 8.07, 7.369], [2.629, 0.649, 5.39], [8.058, 9.34, 10.017], [8.541, 2.685, 12.148], [6.734, 9.429, 7.773], [9.28, 9.691, 7.588], [1.032, 0.646, 7.459], [9.494, 3.993, 12.153], [1.47, 3.16, 11.714], [1.889, 9.645, 9.397], [10.432, 10.447, 5.29], [4.257, 4.004, 6.202], [9.599, 1.419, 12.091], [5.547, -0.159, 16.031], [1.375, 9.056, 14.875], [4.072, 6.72, 12.485], [0.467, 5.274, 8.601], [5.659, 1.417, 16.408], [9.647, 2.752, 17.055], [2.247, 7.986, 14.013], [6.55, 6.152, 6.086], [5.476, 9.439, 23.692], [7.942, 8.02, 22.349], [2.926, 9.563, 23.805], [2.002, 7.544, 18.175], [9.751, 6.351, 18.548], [0.178, 0.812, 21.737], [2.8, 4.415, 19.364], [10.449, 9.591, 23.848], [9.778, 1.016, 23.495], [3.602, 4.279, 14.075], [0.214, 7.741, 21.764], [7.096, 2.076, 15.99], [9.545, 4.354, 23.362], [3.725, 4.482, 17.536], [7.395, 4.252, 17.981], [1.299, 5.875, 20.108], [10.136, 0.516, 15.826], [1.411, 3.007, 20.08], [3.037, 6.22, 23.732], [7.966, 4.168, 22.178], [5.108, 1.278, 19.87], [0.541, 2.679, 23.641], [8.411, 6.046, 23.823], [6.697, 9.624, 22.122], [5.777, 6.204, 17.944], [9.301, 2.239, 19.744], [5.427, 4.654, 21.694], [3.823, 6.697, 17.512], [5.506, 0.964, 21.886], [6.102, 8.015, 19.32], [4.181, 7.902, 23.243], [1.871, 2.675, 22.116], [7.79, 2.328, 18.304], [2.694, 7.93, 21.829], [1.582, 9.626, 22.198], [0.932, 0.903, 18.112], [4.233, 0.716, 23.496], [10.096, 0.313, 19.641], [0.148, 4.412, 21.745], [9.603, 7.695, 23.4], [0.351, 6.106, 23.704], [6.971, 6.24, 20.243], [2.771, 4.468, 21.888], [6.694, 2.721, 19.981], [5.758, 1.406, 24.504], [5.887, 4.656, 19.531], [9.278, 9.128, 20.177], [8.628, 2.626, 24.204], [6.907, 5.994, 22.305], [2.714, 3.854, 15.895], [8.017, 0.536, 22.774], [1.603, 2.253, 15.991], [4.3, 4.603, 23.397], [0.185, 7.748, 19.562], [5.27, 1.188, 13.457], [4.075, 5.912, 19.597], [2.776, 6.111, 15.831], [3.457, 2.68, 23.566], [1.395, 9.575, 20.043], [8.984, 5.616, 16.052], [5.096, 7.481, 15.82], [5.529, 6.432, 23.679], [2.711, 0.812, 21.974], [1.664, 6.13, 22.134], [7.091, 6.384, 16.396], [5.427, 7.981, 21.532], [5.989, 3.959, 24.183], [4.218, 3.116, 19.839], [2.532, 6.003, 13.647], [2.42, 9.589, 16.04], [2.413, 9.657, 18.202], [6.818, 2.473, 23.264], [4.499, 2.4, 15.837], [8.568, 0.387, 18.158], [0.047, 8.28, 15.36], [0.953, 4.774, 14.981], [8.497, 3.647, 15.378], [4.561, 9.102, 14.767], [10.24, 4.232, 19.573], [4.37, 8.504, 18.36], [3.936, 9.312, 12.029], [10.185, 10.042, 12.317], [0.426, 6.156, 16.558], [8.928, 9.496, 16.682], [8.141, 7.843, 12.151], [6.35, 9.907, 20.068], [6.62, 4.797, 15.222], [3.409, 7.625, 10.036], [1.118, 5.67, 12.267], [5.151, 0.388, 11.702], [1.186, 4.472, 17.851], [10.484, 9.053, 17.917], [7.697, 7.669, 14.889], [5.891, 1.423, 18.002], [5.527, 3.297, 14.164]]}, "run_times": ["melt and quench of 2 cells with the learned potential PET-MAD, 64 runs (167 atoms): 2,198 to 5,566 s each on 4 vCPUs (AMD EPYC, Intel Xeon).", "r²SCAN relaxation, 126 runs (167 atoms): 464 to 2,508 s each on 16 vCPUs (AMD EPYC, Intel Xeon).", "HSE06 single point, 4 runs (167 atoms): 649 to 1,400 s each on 16 vCPUs (AMD EPYC, Intel Xeon)."]}